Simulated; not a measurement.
{"formula": "YCoZn11", "space_group": "C2/m", "property": "plasma frequency and Fermi velocity", "method": {"name": "r²SCAN", "program": "The DFT code and BoltzTraP2 26.3.1", "known_error": "In our tests on 28 metals, its plasma frequencies missed the measured ones by 13% in the median and were mostly too high, most of all in the magnets Fe and FeSn, at 1.7 and 2.6 times the measured."}, "notes": ["BoltzTraP2 interpolated the bands from 3196 irreducible k-points. The sums over the Fermi surface are at 300 K, without spin–orbit coupling. The plasma frequency is Drude's, unscreened. All electrons are taken to have one mean free path λ, which isn't calculated. Correlations that make electrons heavier are left out.", "These are the figures of the magnetic order that is given, and can change much with that order.", "The remaining notes are on the crystal's structure and ground state.", "r²SCAN puts the magnetic metals Cr, Fe and Co too low in energy beside many of their compounds, so one that has been made can seem unstable, most of all where that element is among its competing phases.", "r²SCAN can give a metal moments that are too large, or that the real one lacks, and can choose the wrong order."], "structure": {"cell": {"a": 5.016, "b": 12.417, "c": 6.653, "beta": 111.97}, "sites": [["Y", "2a", 0, 0, 0], ["Co", "2c", 0, 0, 0.5], ["Zn", "2d", 0, 0.5, 0.5], ["Zn", "4e", 0.25, 0.25, 0], ["Zn", "8j", 0.1184, 0.3915, 0.2225], ["Zn", "8j", 0.1626, 0.1735, 0.3578]], "relaxed_in": "r²SCAN", "starting_structure": "a calculated one from the Alexandria database"}, "values": {"plasma_frequency_eV": 3.48, "rms_fermi_velocity_1e5_m_per_s": 4.3, "resistivity_times_mean_free_path_1e-16_ohm_m2": 19.6, "lowest_plasma_frequency_eV": 2.26, "highest_plasma_frequency_eV": 4.19, "resistivity_times_mean_free_path_along_best_axis_1e-16_ohm_m2": 14.8, "resistivity_times_mean_free_path_along_worst_axis_1e-16_ohm_m2": 38.2}, "ground_state": {"method": "r²SCAN", "program": "dft", "energy_above_hull_meV_per_atom": 31, "magnetic_order": "antiferromagnetic"}, "notes_on_the_results": {"notes": ["The plasma frequency is 4.19 eV at 9° from a, 3.70 at 9° from the normal to the ab plane and 2.26 along b, with a root mean square of 3.48. On their own k-mesh, these sums have 0.37 states per eV and atom at the Fermi level.", "The resistivity times λ is 14.8 × 10⁻¹⁶ Ω m² at 15° from a, 16.8 at 15° from the normal to the ab plane and 38.2 along b, with a harmonic mean of 19.6."]}, "run_times": {"this_property": ["r²SCAN single point with band energies, 14 runs (26 atoms, 240 k-points, spin-polarised): from 1.8 min (bands at 72 k-points) to 4.8 min (bands at 320 k-points) on 16 vCPUs, summing to 51 min.", "BoltzTraP2, band interpolation and Boltzmann transport, 4 runs (26 atoms): from 4 s (18 bands, 72 irreducible k-points) to 12 s (20 bands, 1,253 irreducible k-points) on 4 vCPUs, summing to 28 s.", "BoltzTraP2, band interpolation and Boltzmann transport (26 atoms, 20 bands, 3,196 irreducible k-points): 1.7 min on 32 vCPUs (AMD EPYC).", "Together these used 15 vCPU-hours."]}}